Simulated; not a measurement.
{"material": "amorphous Sc₀.₇Si₀.₃O₁.₄₁N₀.₁₆ on GaN", "family": "amorphous insulators on GaN and silicon carbide", "design": {"channel": "GaN", "host": "Sc", "guest": "Si", "share": 0.3, "nitrogen": 0.1}, "what": "one cell of amorphous Sc₀.₇Si₀.₃O₁.₄₁N₀.₁₆", "formula": "Sc31N7O62Si13", "method": "Quenched from the melt with the learned potential PET-MAD, which also gave the vibrations, and relaxed with its cell in r²SCAN (our DFT code). The gap with vibrations is from one snapshot, so its difference from the gap at rest is noisy. A gap is at Γ. It passes over one filled level for every 20 anions, and up to as many empty ones that are spread over fewer than ten atoms. The number of empty levels that are passed over is 1 in r²SCAN, 1 in HSE06, and in dielectric-dependent PBE0 0 at rest and 0 in the snapshot. So those four gaps may not all end on the same level. With no empty level passed over in each, and the same filled ones, the gaps would be 4.08, 5.26, 6.19 and 5.81 eV. Our DFT code is version 0.2.0, and VASP is version 6.6.1, in our patched build r10. PET-MAD gives forces in two ways, as the gradient of its energy and by a quicker direct prediction, which needn't agree with it. This cell was quenched with the gradient, and the glasses in the method's own check against measurements with the direct forces. The optical permittivity is from r²SCAN in VASP.", "check_against_measurements": {"summary": "Barriers for holes were compared with 18 photoemission values from three groups, mostly of simple oxides on GaN. A change of insulator within one group's values was 0.63 eV off, against 1.03 eV for predicting no change, but among the metal oxides alone it was hardly better than predicting no change. Barriers for electrons failed the same check (1.6 eV off, no better than no change), and oxynitrides, the interface's own dipole and the other properties are unchecked.", "properties": {"barrier for holes": {"bar": "missed, with an error in a change of 0.63 eV, where 0.5 was allowed and predicting no change gives 1.03", "least_change_taken_as_resolved": "0.65 eV"}}, "failed": {"barrier for electrons": "an error in a change of 1.63 eV, against a bar of 0.50 and 1.60 for predicting no change"}}, "known_limit": "Against 12 measured cases on GaN and SiC, ten of this method's conduction edges were within about 0.8 eV, as often high as low. MgO's was about 3 eV too low, and that of an oxide of Al and Ti 1.5 eV too high. So a change in the barrier for electrons between insulators was no better than predicting none.", "caveats": ["By our own rule, a cell is partly crystallised if its cations' strongest Bragg peak is over half a perfect crystal's. Glassy ones have 0.15 to 0.4 of it, and some lie between.", "The hybrid's gaps of these glasses can miss those of real films by about 2 eV either way. Silica's is 9.9 eV against a measured 8.9 (Afanas'ev and Stesmans, 2000), and MgO's barriers on GaN are 2.3 eV for holes and 0.1 for electrons, against a measured 1.2 and 2.8 (Supardan and colleagues, 2019)."], "quench_ps": 14.1, "partly_crystallised": false, "density_g_cm3": 3.356, "optical_permittivity_zz": 3.751, "gap_ev": {"r2scan": 4.257, "hse06": 5.341, "dielectric_dependent_pbe0": 6.194, "dielectric_dependent_pbe0_with_vibrations": 5.813}, "cations": {"Sc": {"anions_around": 5.677, "median_bond_angstrom": 2.114}, "Si": {"anions_around": 4.0, "median_bond_angstrom": 1.645}}, "largest_force_left_ev_angstrom": 0.036, "structure_from_learned_potential": {"lattice_angstrom": [[11.27, 0.0, 0.0], [0.0, 11.27, 0.0], [0.0, 0.0, 11.27]], "sites_fractional": [["O", 0.6693, 0.7652, 0.2543], ["O", 0.3479, 0.1009, 0.7467], ["Si", 0.9879, 0.3542, 0.948], ["Sc", 0.4589, 0.8038, 0.9996], ["Sc", 0.1628, 0.9069, 0.4076], ["O", 0.2281, 0.4682, 0.2304], ["N", 0.1073, 0.4269, 0.0083], ["Sc", 0.0632, 0.0697, 0.9434], ["Sc", 0.3836, 0.1884, 0.3655], ["O", 0.3044, 0.0401, 0.3083], ["Sc", 0.9293, 0.3834, 0.6518], ["O", 0.5571, 0.6443, 0.0128], ["O", 0.2644, 0.6633, 0.3395], ["Sc", 0.3784, 0.1181, 0.9345], ["Sc", 0.7025, 0.0141, 0.9462], ["Sc", 0.4811, 0.1397, 0.624], ["Si", 0.1207, 0.439, 0.5103], ["O", 0.9678, 0.215, 0.9496], ["Sc", 0.391, 0.6923, 0.4813], ["O", 0.7946, 0.0002, 0.6445], ["O", 0.7051, 0.934, 0.4151], ["O", 0.5572, 0.7453, 0.4794], ["Si", 0.505, 0.5113, 0.9908], ["Sc", 0.5233, 0.3971, 0.2441], ["O", 0.0975, 0.6578, 0.8744], ["O", 0.7507, 0.0822, 0.1055], ["O", 0.2596, 0.4593, 0.4671], ["Sc", 0.6457, 0.6132, 0.3768], ["O", 0.4235, 0.4757, 0.1023], ["O", 0.8455, 0.5526, 0.62], ["O", 0.9891, 0.8744, 0.6829], ["O", 0.872, 0.8928, 0.2508], ["Si", 0.8551, 0.9008, 0.7331], ["O", 0.0038, 0.3923, 0.8056], ["O", 0.8485, 0.9459, 0.8658], ["Si", 0.6207, 0.1449, 0.135], ["Sc", 0.6507, 0.1403, 0.4019], ["N", 0.4212, 0.5149, 0.8581], ["O", 0.2566, 0.3656, 0.7436], ["O", 0.7479, 0.3886, 0.7188], ["O", 0.6587, 0.1734, 0.5818], ["O", 0.8707, 0.4338, 0.9873], ["Sc", 0.6494, 0.8669, 0.5725], ["Si", 0.4799, 0.6124, 0.7536], ["O", 0.0416, 0.4887, 0.3973], ["O", 0.0561, 0.7627, 0.4533], ["N", 0.4982, 0.3194, 0.7197], ["O", 0.7127, 0.149, 0.8076], ["Si", 0.7729, 0.831, 0.3358], ["Sc", 0.0507, 0.3854, 0.2321], ["O", 0.6244, 0.5891, 0.7382], ["O", 0.0513, 0.0667, 0.3449], ["Si", 0.7633, 0.14, 0.6721], ["O", 0.0066, 0.0349, 0.1103], ["O", 0.0995, 0.0765, 0.7654], ["O", 0.6352, 0.8657, 0.0065], ["O", 0.3327, 0.856, 0.453], ["Sc", 0.7028, 0.7255, 0.0841], ["Sc", 0.8949, 0.1032, 0.2325], ["O", 0.3679, 0.2995, 0.934], ["Sc", 0.9923, 0.8532, 0.1166], ["N", 0.2121, 0.8522, 0.757], ["O", 0.5587, 0.1404, 0.0036], ["Sc", 0.9876, 0.5858, 0.0393], ["O", 0.4904, 0.0647, 0.4547], ["O", 0.5384, 0.9629, 0.6652], ["O", 0.6162, 0.4191, 0.978], ["O", 0.1605, 0.2515, 0.2072], ["O", 0.6386, 0.493, 0.5266], ["O", 0.8718, 0.7255, 0.0438], ["O", 0.2249, 0.1043, 0.0172], ["Sc", 0.2506, 0.7498, 0.1742], ["Sc", 0.4665, 0.4113, 0.5295], ["Sc", 0.2115, 0.2044, 0.6556], ["Sc", 0.1689, 0.0768, 0.1948], ["O", 0.4138, 0.5819, 0.628], ["O", 0.787, 0.7866, 0.6773], ["Sc", 0.9892, 0.647, 0.3216], ["Si", 0.3024, 0.5236, 0.3379], ["O", 0.2759, 0.7557, 0.986], ["Sc", 0.7878, 0.4014, 0.1461], ["O", 0.4128, 0.8279, 0.1764], ["Sc", 0.3927, 0.9091, 0.7518], ["O", 0.0732, 0.6894, 0.1603], ["O", 0.5592, 0.0718, 0.2424], ["O", 0.0785, 0.8784, 0.9548], ["Sc", 0.9858, 0.1433, 0.4891], ["Si", 0.3884, 0.3705, 0.8083], ["O", 0.3978, 0.2718, 0.2092], ["Sc", 0.6393, 0.3137, 0.8376], ["O", 0.5351, 0.2943, 0.4057], ["N", 0.4509, 0.5274, 0.3701], ["Si", 0.7094, 0.5115, 0.6506], ["O", 0.8306, 0.1478, 0.3966], ["O", 0.6549, 0.2743, 0.1883], ["O", 0.9081, 0.2831, 0.2064], ["O", 0.0844, 0.5202, 0.6266], ["Sc", 0.1459, 0.498, 0.8104], ["O", 0.9244, 0.5209, 0.1985], ["O", 0.3418, 0.2345, 0.5382], ["O", 0.4267, 0.9523, 0.9149], ["Sc", 0.4457, 0.9339, 0.3249], ["Sc", 0.9262, 0.7094, 0.57], ["Sc", 0.2779, 0.3479, 0.0983], ["O", 0.672, 0.5102, 0.233], ["O", 0.4615, 0.7471, 0.7975], ["O", 0.8857, 0.2061, 0.6422], ["Si", 0.1175, 0.9506, 0.6948], ["O", 0.1364, 0.0126, 0.5625], ["N", 0.8233, 0.7091, 0.4149], ["N", 0.0783, 0.2977, 0.5438], ["O", 0.1535, 0.8853, 0.2243], ["Si", 0.169, 0.7859, 0.8892]]}, "structure_after_r2scan": {"lattice_angstrom": [[11.208, 0.04, -0.286], [0.04, 11.288, -0.018], [-0.286, -0.018, 11.149]], "sites_fractional": [["O", 0.659, 0.7565, 0.2528], ["O", 0.353, 0.1027, 0.7577], ["Si", 0.9849, 0.3515, 0.9416], ["Sc", 0.461, 0.8026, 0.0184], ["Sc", 0.1517, 0.9042, 0.4106], ["O", 0.2364, 0.4728, 0.2236], ["N", 0.0972, 0.4119, 0.0295], ["Sc", 0.0523, 0.0682, 0.9412], ["Sc", 0.3254, 0.2227, 0.3549], ["O", 0.3037, 0.0543, 0.3129], ["Sc", 0.9349, 0.3871, 0.6464], ["O", 0.5679, 0.6443, 0.0253], ["O", 0.2561, 0.6601, 0.3523], ["Sc", 0.3688, 0.1196, 0.945], ["Sc", 0.6897, 0.0159, 0.9338], ["Sc", 0.4868, 0.1377, 0.6305], ["Si", 0.1225, 0.4294, 0.4973], ["O", 0.9598, 0.214, 0.9292], ["Sc", 0.3933, 0.7031, 0.4846], ["O", 0.796, 0.0146, 0.6433], ["O", 0.7479, 0.9212, 0.4137], ["O", 0.5551, 0.7627, 0.4735], ["Si", 0.5129, 0.5135, 0.0], ["Sc", 0.5218, 0.3893, 0.2485], ["O", 0.1045, 0.6536, 0.8677], ["O", 0.7463, 0.0764, 0.1024], ["O", 0.2651, 0.4359, 0.458], ["Sc", 0.6383, 0.6125, 0.3737], ["O", 0.4263, 0.4759, 0.1033], ["O", 0.8552, 0.5636, 0.6371], ["O", 0.9851, 0.8761, 0.6888], ["O", 0.8722, 0.8241, 0.2292], ["Si", 0.8496, 0.9068, 0.7305], ["O", 0.018, 0.4001, 0.804], ["O", 0.8435, 0.9507, 0.8659], ["Si", 0.6168, 0.1355, 0.1378], ["Sc", 0.6419, 0.1547, 0.3972], ["N", 0.4323, 0.5147, 0.8608], ["O", 0.264, 0.369, 0.7327], ["O", 0.7581, 0.3934, 0.7173], ["O", 0.6596, 0.1914, 0.5809], ["O", 0.8626, 0.4274, 0.969], ["Sc", 0.6401, 0.8992, 0.5576], ["Si", 0.4874, 0.6162, 0.761], ["O", 0.0473, 0.4875, 0.3822], ["O", 0.046, 0.7669, 0.4505], ["N", 0.5041, 0.3221, 0.7219], ["O", 0.718, 0.1637, 0.8098], ["Si", 0.7753, 0.8076, 0.3334], ["Sc", 0.0541, 0.3892, 0.2169], ["O", 0.6328, 0.5895, 0.7509], ["O", 0.0375, 0.0611, 0.3426], ["Si", 0.7664, 0.154, 0.6742], ["O", 0.9941, 0.0303, 0.107], ["O", 0.1066, 0.0723, 0.7702], ["O", 0.6353, 0.869, 0.0061], ["O", 0.3254, 0.8633, 0.4576], ["Sc", 0.721, 0.7367, 0.0827], ["Sc", 0.8874, 0.1172, 0.2263], ["O", 0.3639, 0.3024, 0.9315], ["Sc", 0.9935, 0.8465, 0.1013], ["N", 0.2172, 0.8471, 0.7555], ["O", 0.5518, 0.1385, 0.0039], ["Sc", 0.9833, 0.5839, 0.0233], ["O", 0.5324, 0.0309, 0.4724], ["O", 0.5526, 0.9747, 0.7012], ["O", 0.6237, 0.4171, 0.9961], ["O", 0.1706, 0.2509, 0.2468], ["O", 0.6439, 0.5019, 0.5331], ["O", 0.876, 0.7246, 0.0082], ["O", 0.2115, 0.1192, 0.0265], ["Sc", 0.2485, 0.7434, 0.1789], ["Sc", 0.4791, 0.4201, 0.5357], ["Sc", 0.2137, 0.1955, 0.6586], ["Sc", 0.1587, 0.0741, 0.1977], ["O", 0.4194, 0.5881, 0.6305], ["O", 0.7778, 0.7988, 0.6653], ["Sc", 0.98, 0.6499, 0.3119], ["Si", 0.3036, 0.524, 0.3416], ["O", 0.2803, 0.7476, 0.9919], ["Sc", 0.7798, 0.4043, 0.1372], ["O", 0.409, 0.8236, 0.1908], ["Sc", 0.3986, 0.9126, 0.7654], ["O", 0.0741, 0.684, 0.1494], ["O", 0.5602, 0.0594, 0.243], ["O", 0.0863, 0.8774, 0.9495], ["Sc", 0.9768, 0.1395, 0.49], ["Si", 0.3946, 0.3719, 0.8082], ["O", 0.398, 0.265, 0.1974], ["Sc", 0.6553, 0.3293, 0.8405], ["O", 0.5097, 0.292, 0.4111], ["N", 0.4526, 0.532, 0.3741], ["Si", 0.7194, 0.522, 0.6594], ["O", 0.8233, 0.1587, 0.391], ["O", 0.6545, 0.2604, 0.2043], ["O", 0.9101, 0.2861, 0.1898], ["O", 0.0927, 0.5172, 0.6117], ["Sc", 0.1559, 0.5062, 0.7832], ["O", 0.9122, 0.5272, 0.1823], ["O", 0.3342, 0.1975, 0.5397], ["O", 0.4096, 0.95, 0.9353], ["Sc", 0.4413, 0.9422, 0.3316], ["Sc", 0.9178, 0.7178, 0.5671], ["Sc", 0.28, 0.3519, 0.0911], ["O", 0.6698, 0.4936, 0.2458], ["O", 0.4658, 0.7487, 0.8073], ["O", 0.8912, 0.2135, 0.6451], ["Si", 0.1166, 0.9465, 0.6979], ["O", 0.127, 0.0088, 0.5648], ["N", 0.8208, 0.6831, 0.4119], ["N", 0.0764, 0.2939, 0.5384], ["O", 0.1531, 0.8844, 0.2235], ["Si", 0.1754, 0.7822, 0.8875]]}, "run_times": ["r²SCAN and HSE06 on the channel's crystal in our DFT code (4 atoms): 11 s on 16 vCPUs (Intel Xeon).", "melt and quench of the insulator on the channel with PET-MAD, 10 runs (295 atoms): 1,313 to 1,963 s each on 16 vCPUs (AMD EPYC).", "r²SCAN relaxation of the stack in our DFT code, 10 runs (385 atoms): 329 to 1,426 s each on 16 vCPUs (AMD EPYC, Intel Xeon).", "melt, quench and vibrations of the glass with PET-MAD, on its energy's gradient, 6 runs (113 atoms): 3,252 to 3,648 s each on 4 vCPUs (AMD EPYC).", "r²SCAN relaxation of the glass in our DFT code, 6 runs (113 atoms): 219 to 878 s each on 16 vCPUs (AMD EPYC, Intel Xeon).", "levels of the glass in our DFT code, once with HSE06 and twice with dielectric-dependent PBE0, 6 runs (113 atoms): 248 to 478 s each on 16 vCPUs (AMD EPYC, Intel Xeon)."]}